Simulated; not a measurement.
{"formula": "AgMg2AlSe4", "space_group": "I-42m", "property": "barrier to an ion's migration", "of": {"ion": "Ag", "charge": 1, "mechanism": "vacancy", "path": "the easiest"}, "method": {"name": "r²SCAN+rVV10 in a supercell, on paths from nudged elastic bands in the learned potential PET-MAD", "program": "The DFT code, with UPET 0.3.1 and ASE 3.30 for the paths", "known_error": ""}, "notes": ["The barrier is the least energy, above the lowest form of one isolated vacancy, at which the hops that were found join into an endless path. The energy to make the vacancy, its binding to other defects, and zero-point motion are left out.", "The supercell has 64 atoms and repeats every 11.9 Å, with the crystal's lattice held. The vacancy is made by removing Ag⁺, against a uniform background charge, so no polaron goes with it.", "The potential's own figures, the neighbours at the saddle and the size corrections come from structures that the learned potential PET-MAD relaxed and DFT didn't. The potential was trained on r²SCAN, and has no notion of charge.", "Each energy has its own size correction, for the strain between the defect and its periodic copies, which the potential finds in a cell of 320 atoms. By a sum over point charges, the charge's interaction with its copies makes the barrier too high by about 0.5 eV divided by the static permittivity, which wasn't calculated.", "The search follows a limited number of forms and hops, and can miss a lower path.", "Fixed settings of the search for hops, unless a run says otherwise: BFGS relaxes the defect's forms to 0.015 eV/Å or for 150 steps, whichever comes first. Each hop is first relaxed halfway along, in up to 5 of the roomiest ways past the atoms in between. Only hops that may bear on a barrier, and a few more, get a band, by one of those ways. Another way gets one only if its middle lies below that band's top, so a lower way can be missed. A band starts with 5 to 9 images between its ends, and has springs of 1 eV/Å² and the improved tangent. FIRE moves it to 0.3 eV/Å or for 25 steps, and then, with its top image climbing and looser limits for the others, to 0.04 eV/Å or for 80 steps. A band that passes a resting place is split there. A top image that hasn't settled is then moved on its own, by BFGS. A hop is given up if its ends relax to other places, if over 0.12 eV/Å is left on its top image, or if an atom jumps over 2.2 Å between images. In a larger cell BFGS relaxes each form and saddle to 0.01 eV/Å or for 110 steps, with a saddle kept from moving along its unstable mode, or along its band if none is found. It counts as lost there if its fastest atom's distance to one of its 4 nearest neighbours changes by over 0.3 Å. Any band still running 120 minutes into the search is stopped, and so is any relaxation at 180 minutes.", "Fixed settings of the denser bands in PET-MAD: up to 12 hops that still have no saddle, and may decide the easiest path or the barrier that was asked for, get such bands from two starts, and keep the lower. Those have 7 to 35 images between their ends, whatever number the run has set, and springs of 5 eV/Å². FIRE moves them whole for up to 250 steps, and only then do their top images climb, by BFGS. They are given up 220 minutes into the search, and in this potential the search's other two limits on time are 180 minutes longer than usual.", "Fixed settings of DFT's correction of a hop: it takes up to 10 quasi-Newton steps, which start from the potential's force constants and move no atom over 0.2 Å. They end once the next is predicted to change the energy by under 0.02 eV, or 0.06 after the last that is allowed, and that change is added. A saddle whose first forces reach 0.15 eV/Å (rms) is also tested by a step off it, if any step is left.", "The remaining notes are on the crystal's structure and ground state.", "r²SCAN+rVV10 puts Cu's and Ag's filled d levels too high, so such a compound's gap is typically 0.6 to 1.1 eV too narrow, and can close."], "caution": "Some of these results are doubtful; see the notes after them.", "structure": {"cell": {"a": 5.972, "c": 11.287}, "sites": [["Ag", "2a", 0, 0, 0], ["Mg", "4d", 0, 0.5, 0.25], ["Al", "2b", 0, 0, 0.5], ["Se", "8i", 0.2305, 0.2305, 0.3775]], "relaxed_in": "r²SCAN+rVV10", "starting_structure": "a calculated one from the Alexandria database"}, "values": {"barrier_eV": 1.19, "path_crosses_the_crystal": "in the ab plane", "hops_calculated_in_DFT": [{"between": "two Ag sites", "length_Å": 5.97, "direction": "along a", "saddle_above_the_lowest_form_eV": 1.19}], "neighbours_of_the_moving_ion": {"at_the_limiting_saddle": "4 Se at 2.62 Å and 2 Mg at 2.90 to 2.93 Å", "nearest_other_atom_there": "Al at 3.07 Å", "nearest_Se_there_had_they_not_moved": "2.52 to 2.55 Å", "nearest_Se_when_it_is_on_its_lattice_site": "4 at 2.66 Å"}, "size_correction_in_the_barrier_eV": -0.08, "by_the_learned_potential_alone": {"barrier_eV": 1.26, "energies_along_the_limiting_hop_without_size_correction_eV": [0.0, 0.17, 0.55, 0.95, 1.24, 1.34, 1.25, 0.97, 0.57, 0.18, 0.0], "limiting_hop_bows_by_Å": 0.0}}, "ground_state": {"method": "r²SCAN+rVV10", "program": "dft", "energy_above_hull_meV_per_atom": 10, "magnetic_order": "none"}, "notes_on_the_results": {"notes": ["For the vacancy and the saddle, DFT's energy is that of a structure which the potential relaxed and DFT didn't, since DFT's forces on it were already small.", "On the potential's vacancy and saddle, r²SCAN+rVV10 found forces of 0.03 eV/Å (rms), for which the change from relaxing, under 0.02 eV, was only estimated.", "Of 3 candidate hops, the potential has a finished band for each. With no correction for the cell's size, it has the limiting hop's top at 1.34 eV. The lowest hops that this calculation left to the potential are one of 8.45 Å along ⟨110⟩, with its top at 1.61 eV by a path that bows 2.7 Å; one of 7.05 Å along ⟨111⟩, at 1.80 eV by a path that bows 3.4 Å.", "Joining hops into one network in all three directions takes 1.71 eV, by a calculation that rests partly on structures which only the potential relaxed. As the potential relaxes it, the path of the 1.71 eV hop bows 3.4 Å, so there may be other ways between its ends, which weren't followed.", "In the supercell the potential has 1.34 eV for the saddle that limits its own easiest path, and on the same structures, with no atom moved, a second potential, PET-OMat, has 1.24 eV."]}, "run_times": {"this_property": ["The learned potential PET-MAD, relaxations and nudged elastic bands for a vacancy's hops, then single points of the smaller cell in PET-OMat (63 atoms, at least 3 paths, minima and saddles relaxed again with 319 atoms): 21 min on 16 vCPUs (AMD EPYC).", "The learned potential PET-MAD, finite-difference Hessian to precondition DFT's steps, 2 runs (63 atoms): 51 to 53 s each on 4 vCPUs (AMD EPYC).", "r²SCAN+rVV10 single point, 2 runs (63 atoms, 1 k-point, charged cell): 38 to 41 s each on 4 vCPUs (AMD EPYC).", "Together these used 5.9 vCPU-hours."]}}